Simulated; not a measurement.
{"formula": "BaSrMgSb2", "space_group": "Cmc2_1", "property": "infrared spectrum", "method": {"name": "r²SCAN+rVV10, from the harmonic vibrations at Γ and the Born charges, with the response to a field in r²SCAN", "program": "dft", "known_error": "In our tests of r²SCAN on 200 measured infrared and Raman lines of 41 crystals, half of the frequencies were within 1.6% and nine in ten within 7%, soft ones worst, but no intensity was compared with a measurement."}, "notes": ["By symmetry, the optical modes are 5A2, seen in Raman spectra alone; and 9A1 + 4B1 + 9B2, seen in both Raman and infrared spectra.", "Only a few kinds of bond are examined in naming a mode's motion, so it may also stretch others.", "The lines are at their harmonic, transverse frequencies. Stability away from Γ wasn't calculated. Intensities are areas, averaged over directions and for a mole of the formula as it's written. A relative one has the largest as 100, and is null where symmetry forbids the line. Brackets give the direction of the field that is absorbed. Only the main shares of the kinetic energy are given.", "The values leave out spin–orbit coupling.", "The remaining notes are on the crystal's structure and ground state.", "Without spin–orbit coupling, a narrow gap in r²SCAN+rVV10 of a compound of Sb, Te, Hg or Tl can be too wide as well as too narrow.", "With spin–orbit coupling a gap in r²SCAN+rVV10 is usually too narrow, so it needn't be nearer the real one than the gap without."], "caution": "Some of these results are doubtful; see the notes after them.", "structure": {"cell": {"a": 4.859, "b": 18.619, "c": 7.819}, "sites": [["Ba", "4a", 0, 0.2013, 0], ["Sr", "4a", 0, 0.0248, 0.3027], ["Mg", "4a", 0, 0.4072, 0.1441], ["Sb", "4a", 0, 0.1652, 0.5544], ["Sb", "4a", 0, 0.4401, 0.5157]], "relaxed_in": "r²SCAN+rVV10", "starting_structure": "a calculated one, made by putting other elements into a structure from the Materials Project or the Crystallography Open Database and relaxing it with the learned potential PET-OMat"}, "values": {"infrared_active_lines": 22, "strongest_line_cm-1": 136, "its_intensity_km_per_mol": 213, "total_intensity_km_per_mol": 1123, "highest_polar_longitudinal_frequency_cm-1": 261, "lines": [{"frequency_cm-1": 56, "symmetry": "A1 (∥ c)", "relative_intensity": 11, "raman_active": true, "kinetic_energy": "Ba 60%, Sb 35%"}, {"frequency_cm-1": 59, "symmetry": "A2", "relative_intensity": null, "raman_active": true, "kinetic_energy": "Ba 74%, Sb 25%"}, {"frequency_cm-1": 61, "symmetry": "A1 (∥ c)", "relative_intensity": 1, "raman_active": true, "kinetic_energy": "Sb 38%, Ba 36%, Sr 23%"}, {"frequency_cm-1": 61, "symmetry": "B2 (∥ b)", "relative_intensity": 2, "raman_active": true, "kinetic_energy": "Sb 49%, Ba 45%"}, {"frequency_cm-1": 69, "symmetry": "B1 (∥ a)", "relative_intensity": 6, "raman_active": true, "kinetic_energy": "Ba 55%, Sr 24%, Sb 21%"}, {"frequency_cm-1": 73, "symmetry": "A1 (∥ c)", "relative_intensity": 1, "raman_active": true, "kinetic_energy": "Sb 55%, Sr 31%"}, {"frequency_cm-1": 78, "symmetry": "B2 (∥ b)", "relative_intensity": 5, "raman_active": true, "kinetic_energy": "Ba 49%, Sb 43%"}, {"frequency_cm-1": 88, "symmetry": "A2", "relative_intensity": null, "raman_active": true, "kinetic_energy": "Sb 71%, Ba 17%"}, {"frequency_cm-1": 96, "symmetry": "B1 (∥ a)", "relative_intensity": 10, "raman_active": true, "kinetic_energy": "Sb 77%, Ba 16%"}, {"frequency_cm-1": 96, "symmetry": "A1 (∥ c)", "relative_intensity": 25, "raman_active": true, "kinetic_energy": "Sb 48%, Ba 40%"}, {"frequency_cm-1": 99, "symmetry": "B2 (∥ b)", "relative_intensity": 52, "raman_active": true, "kinetic_energy": "Sb 54%, Ba 46%"}, {"frequency_cm-1": 105, "symmetry": "A2", "relative_intensity": null, "raman_active": true, "kinetic_energy": "Sb 81%"}, {"frequency_cm-1": 109, "symmetry": "A1 (∥ c)", "relative_intensity": 0, "raman_active": true, "kinetic_energy": "Sb 71%, Ba 17%"}, {"frequency_cm-1": 110, "symmetry": "A2", "relative_intensity": null, "raman_active": true, "kinetic_energy": "Sr 86%"}, {"frequency_cm-1": 111, "symmetry": "B2 (∥ b)", "relative_intensity": 32, "raman_active": true, "kinetic_energy": "Sb 71%, Ba 24%"}, {"frequency_cm-1": 113, "symmetry": "B2 (∥ b)", "relative_intensity": 0, "raman_active": true, "kinetic_energy": "Sb 76%, Sr 15%"}, {"frequency_cm-1": 121, "symmetry": "A1 (∥ c)", "relative_intensity": 1, "raman_active": true, "kinetic_energy": "Sr 46%, Sb 42%"}, {"frequency_cm-1": 127, "symmetry": "A1 (∥ c)", "relative_intensity": 43, "raman_active": true, "kinetic_energy": "Sr 54%, Sb 42%"}, {"frequency_cm-1": 128, "symmetry": "B2 (∥ b)", "relative_intensity": 12, "raman_active": true, "kinetic_energy": "Sr 65%, Sb 26%"}, {"frequency_cm-1": 136, "symmetry": "B1 (∥ a)", "relative_intensity": 100, "raman_active": true, "kinetic_energy": "Sr 55%, Sb 43%"}, {"frequency_cm-1": 141, "symmetry": "B2 (∥ b)", "relative_intensity": 11, "raman_active": true, "kinetic_energy": "Sr 64%, Sb 22%"}, {"frequency_cm-1": 167, "symmetry": "A1 (∥ c)", "relative_intensity": 61, "raman_active": true, "kinetic_energy": "Mg 84%", "motion": "stretches Mg–Sb"}, {"frequency_cm-1": 194, "symmetry": "B2 (∥ b)", "relative_intensity": 3, "raman_active": true, "kinetic_energy": "Mg 73%, Sr 22%", "motion": "stretches Mg–Sb"}, {"frequency_cm-1": 233, "symmetry": "B2 (∥ b)", "relative_intensity": 49, "raman_active": true, "kinetic_energy": "Mg 93%", "motion": "stretches Mg–Sb"}, {"frequency_cm-1": 237, "symmetry": "A1 (∥ c)", "relative_intensity": 12, "raman_active": true, "kinetic_energy": "Mg 91%", "motion": "stretches Mg–Sb"}, {"frequency_cm-1": 247, "symmetry": "B1 (∥ a)", "relative_intensity": 89, "raman_active": true, "kinetic_energy": "Mg 89%", "motion": "stretches Mg–Sb"}, {"frequency_cm-1": 248, "symmetry": "A2", "relative_intensity": null, "raman_active": true, "kinetic_energy": "Mg 90%", "motion": "stretches Mg–Sb"}]}, "ground_state": {"method": "r²SCAN+rVV10", "program": "dft", "energy_above_hull_meV_per_atom": 0, "magnetic_order": "none"}, "notes_on_the_results": {"notes": ["The second strongest line, at 247 cm⁻¹, is 89% as strong as the strongest, so a small error could make them change places.", "The Born charges, as means over directions and each element's atoms, are 2.61 for Ba, 2.05 for Sr, 1.67 for Mg and −3.16 for Sb. A line's dipole needn't follow from the mean Born charges, since their principal values run from 2.01 to 3.37 for Ba and from 1.56 to 2.35 for Sr."]}, "run_times": {"this_property": ["r²SCAN+rVV10 finite-difference Γ-point phonons with their ground state (10 atoms, 80 k-points): 1.7 min on 16 vCPUs (AMD EPYC).", "r²SCAN DFPT permittivity and Born charges with their ground state (10 atoms, 80 k-points, further k-points of its own for the field's response): 88 s on 16 vCPUs (AMD EPYC).", "Together these used 51 vCPU-minutes."]}}